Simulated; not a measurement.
{"formula": "CuCr5Se8", "space_group": "F-43m", "property": "lattice thermal conductivity", "of": {"temperature_K": 600}, "method": {"name": "the phonons' Boltzmann equation with three-phonon, four-phonon and isotope scattering but none by electrons or spins, and wave-like tunnelling between branches, on forces from r²SCAN", "program": "The DFT code, phono3py 4.13 and FourPhonon 1.3, with our own scripts for the force constants", "known_error": "In our test on six metals, against the lattice's part in published calculations that have the electrons' scattering, three came within 15% and three were about 2 to 4 times too high, and four carbides and nitrides that we checked for their high values were 4 to 9 times too high."}, "notes": ["The crystal is taken as perfectly ordered, and any mixing of its elements on one kind of site, as in a solid solution, would usually lower the conductivity, and greatly if their masses differ widely.", "The conductivity is a mean over directions, for the perfect lattice as it is at 0 K, whether or not that survives to this temperature.", "The force constants were fitted to the forces in 56 randomly displaced supercells, without the long-range forces of Born charges, which need a gap.", "The forces are those of the ferromagnetic state that was calculated, at 0 K. Heat that the spins carry is left out, and so is their scattering of phonons. That scattering would lower the lattice's part, above all where the spins are disordered.", "In r²SCAN the crystal has no gap, or one of under 0.1 eV. Heat that electrons carry, which is most of a good metal's, is left out, and so is their scattering of phonons. In our test, InAs, InSb and black phosphorus, whose calculated gaps are under 0.1 eV, came within 13% of their measured conductivities. Cu, TiC and θ-TaN came within 15% of the lattice's part in published calculations that have that scattering, but W was 4 times as high. Al was about 2 to 3.5 times as high as published even without it. TiN, HfN, TaC and NbC, which were checked for their high values, were 4 to 9 times as high as published lattice parts.", "The strongest bonds set the cubic forces' share, which says little of a loosely held atom.", "The carriers' medians are weighted by the heat that each mode carries, and that of the free path needn't be the product of the other two. These medians follow whichever modes still carry the heat, so more scattering can raise them.", "Branches are counted from the lowest at each wavevector.", "The phonons' mesh has 729 wavevectors, and a listed mode's share of the heat is that of all its equivalent wavevectors together. The modes nearest Γ also stand for the longer waves that the mesh misses, so their shares, and those of the lowest frequencies, depend on the mesh.", "Tunnelling between branches is in the conductivity, and is left out of the shares of the heat and of the medians.", "An element's sites are numbered in the order in which the structure lists them.", "The heat capacity and the diffusivity too are the vibrations' alone.", "The supercells' electrons are smeared by 0.2 eV, which weakens any anomaly that comes from the Fermi surface.", "Wavevectors q are in the reciprocal axes of the conventional cell.", "The remaining notes are on the crystal's structure and ground state.", "Without a U, r²SCAN can turn an insulating sulfide or selenide with moments into a metal, as r²SCAN did GaV₄S₈ in our tests, though most such metals had no gap in HSE06 either.", "r²SCAN can give a metal moments that are too large, or that the real one lacks, and can choose the wrong order.", "r²SCAN's large moments on Cr made several metals' volumes over 5% too large in our tests."], "caution": "The crystal's structure or ground state is in some doubt; see the notes after the results.", "values": {"conductivity_W_per_m_K": 2.4, "isotopically_pure_conductivity_W_per_m_K": 2.4, "conductivity_in_100_nm_grains_W_per_m_K": 1.8, "frequency_below_which_heat_is_carried_in_100_nm_grains_cm-1": {"50%": 49, "90%": 104}, "percent_of_heat_by_the_lowest_three_branches_in_100_nm_grains": 79, "lattice_thermal_diffusivity_mm2_per_s": 1.2, "isochoric_heat_capacity_MJ_per_m3_K": 1.98, "heat_carriers": {"median_free_path_nm": 24, "median_speed_km_per_s": 2.2, "median_lifetime_ps": 10, "percent_of_heat_capacity_that_carries_half_the_heat": 0.96}, "frequency_below_which_heat_is_carried_cm-1": {"50%": 44, "90%": 92}, "percent_of_heat_by_frequency_cm-1": {"0 to 20": 12, "20 to 40": 32, "40 to 60": 32, "60 to 80": 10, "80 to 100": 6, "100 to 120": 3, "120 to 140": 2, "over 140": 3}, "percent_of_heat_by_branch": {"1": 24, "2": 34, "3": 26, "4": 2, "5": 3, "6": 2, "7 to 42": 9}, "modes_that_carry_the_most_heat": [{"branch": 3, "at": "q = (1/9, 1/9, 1/9)", "equivalent_wavevectors": 8, "frequency_cm-1": 28, "speed_km_per_s": 4.6, "lifetime_ps": 26, "percent_of_heat": 7.1}, {"branch": 3, "at": "q = (1/3, 1/9, 1/9)", "equivalent_wavevectors": 24, "frequency_cm-1": 50, "speed_km_per_s": 4.1, "lifetime_ps": 10, "percent_of_heat": 4.8}, {"branch": 1, "at": "q = (2/9, 0, 0)", "equivalent_wavevectors": 6, "frequency_cm-1": 17, "speed_km_per_s": 2.3, "lifetime_ps": 76, "percent_of_heat": 3.8}, {"branch": 2, "at": "q = (2/9, 0, 0)", "equivalent_wavevectors": 6, "frequency_cm-1": 17, "speed_km_per_s": 2.3, "lifetime_ps": 76, "percent_of_heat": 3.8}, {"branch": 3, "at": "q = (2/9, 2/9, 0)", "equivalent_wavevectors": 12, "frequency_cm-1": 44, "speed_km_per_s": 4.1, "lifetime_ps": 14, "percent_of_heat": 3.6}, {"branch": 2, "at": "q = (1/3, 1/9, 1/9)", "equivalent_wavevectors": 24, "frequency_cm-1": 25, "speed_km_per_s": 2.1, "lifetime_ps": 27, "percent_of_heat": 3.5}, {"branch": 2, "at": "q = (2/9, 2/9, 0)", "equivalent_wavevectors": 12, "frequency_cm-1": 24, "speed_km_per_s": 2.4, "lifetime_ps": 31, "percent_of_heat": 2.6}, {"branch": 1, "at": "q = (1/3, 1/9, 1/9)", "equivalent_wavevectors": 24, "frequency_cm-1": 24, "speed_km_per_s": 2.4, "lifetime_ps": 14, "percent_of_heat": 2.5}], "heat_capacity_weighted_anharmonic_linewidth_percent_of_frequency": 2.6, "that_linewidth_without_four_phonon_scattering_percent": 1.5, "cubic_forces_at_classical_thermal_displacements_percent_of_harmonic": 28, "four_phonon_percent_of_heat_carrying_phonons_scattering": 11, "tunnelling_percent_of_conductivity": 10}, "structure": {"cell": {"a": 10.489}, "sites": [["Cu", "4a", 0, 0, 0], ["Cr", "4c", 0.25, 0.25, 0.25], ["Cr", "16e", 0.6275, 0.6275, 0.6275], ["Se", "16e", 0.3842, 0.3842, 0.3842], ["Se", "16e", 0.8676, 0.8676, 0.8676]], "relaxed_in": "r²SCAN", "starting_structure": "a calculated one, made by putting other elements into a structure from the Materials Project or the Crystallography Open Database and relaxing it with the learned potential PET-OMat"}, "ground_state": {"method": "r²SCAN", "program": "dft", "energy_above_hull_meV_per_atom": 17, "magnetic_order": "ferromagnetic"}, "notes_on_the_results": {"notes": ["The conductivity would be 12% higher without four-phonon scattering, and 1% lower in the relaxation-time approximation.", "Our own correction for the longest sound waves, which phono3py's mesh samples poorly, gives 10% of the conductivity.", "The grains' walls are taken to scatter every phonon. The conductivity in grains includes 0.24 W/(m K) of tunnelling, which was calculated again with the walls' scattering added to the modes' widths.", "Tunnelling isn't calculated again for the mean values without four-phonon scattering and with one isotope of each element, but is held at 0.25 W/(m K).", "By the fitted force constants, the lowest optical mode at Γ is 96 cm⁻¹, with 73% of its kinetic energy on Se (36% on Se1 and 36% on Se2) and 27% on Cr (27% on Cr2); and the lowest mode of the waves that double the cell, at L, is 41 cm⁻¹, moving the atoms mostly across the wavevector, with 72% of its kinetic energy on Se (40% on Se1 and 32% on Se2) and 24% on Cr (22% on Cr2). A mode can be low because its atoms are heavy, so these shares needn't show which atom is held most loosely.", "A separate calculation of its harmonic spectrum, by frozen waves, found no imaginary mode at its own wavevectors.", "The remaining notes are on the crystal's structure and ground state.", "The Cr ions lie on a symmetry axis and, by a rough count from the net moment, may have their d level partly filled, and no run started from a Jahn–Teller distortion that alternates from ion to ion. So r²SCAN could have missed a gap that needs such a distortion, or an order of the orbitals or charges."]}, "run_times": {"this_property": ["Drawing of randomly displaced supercells: 1 s on 4 vCPUs (AMD EPYC).", "r²SCAN single point, 60 runs (spin-polarised): from 61 s (42 atoms, 24 k-points) to 3.0 min (70 atoms, 16 k-points) on 16 vCPUs, summing to 2.0 h.", "phono3py and FourPhonon, phonon Boltzmann transport with three-phonon scattering and randomly sampled four-phonon processes, after a fit of force constants to given forces (14 atoms, 729 three-phonon q-points): 92 s on 16 vCPUs (AMD EPYC).", "Together these used 33 vCPU-hours."]}}